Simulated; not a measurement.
{"material": "I4/mcm Fe₂B(101) on Pnma Np(111)", "family": "joints between two conductors", "design": {"substrate": "Np", "film": "Fe2B", "fit": 1}, "method": "Our DFT code. r²SCAN+rVV10 with PAW at 480 eV and a dipole correction, on two stoichiometric slabs that meet at one interface, in vacuum. Each slab is about 12 Å thick. The learned potential PET-MAD, with D3, thins the strained film, relaxes each slab's far face, and searches the placings of a few stored endings. It moves a magnetic metal, and some other magnets, only as a whole, and those thin as a usual metal does. For up to three pairs of endings, DFT then relaxes up to 6 Å on each side of the interface, with the rest of the film rigid, and the same atoms of each slab alone. The values are those of the pair with the highest work of separation less the cost of its two cuts, which is the potential's less what the bare slabs gain in DFT. The crystals were relaxed once beforehand in VASP's r²SCAN+rVV10, and PET-MAD ranked their faces.", "check_against_measurements": {"summary": "The works were compared with published values for 30 pairs. The 6 pairs of solid elements, whose values rest on estimated surface energies, were 0.27 J/m² off (root mean square), but the 24 of a metal on a carbide, nitride or boride, mostly measured as liquid drops and then raised by 28% (the median by which the solid metals' calculated surface energies exceed their liquids' measured surface tensions), were 1.3 J/m² too high on average, and their differences hardly beat predicting none (1.15 against 1.26 J/m²). The work functions of 41 faces, nearly all of elements, were 0.31 eV off, and 0.11 eV too low on average. Works between other compounds, and the distance, are unchecked. About a fifth of the library was added after this comparison: most of its magnets, ordered alloys and semimetals, every crystal of over 24 atoms, and those with Pr, Nd or a noble gas.", "properties": {"work of separation": {"bar": "missed, with an error in a change of 1.18 J/m², against a bar of 0.45 and 1.44 for predicting no change", "least_change_taken_as_resolved": "1.45 J/m²"}, "contact potential": {"bar": "missed, with an error in a change of 0.41 eV, against a bar of 0.30 and 0.82 for predicting no change", "least_change_taken_as_resolved": "0.45 eV"}}}, "no_result": "The electrons did not reach self-consistency.", "run_times": ["structure search with the learned potential PET-MAD and D3 (95 atoms): 223 s on 16 vCPUs (Intel Xeon).", "a step, with no result, 3 runs: 6,966 to 8,416 s each on 16 vCPUs (Intel Xeon).", "r²SCAN+rVV10 relaxation of a slab in our DFT code (63 atoms): 153 s on 16 vCPUs (Intel Xeon).", "r²SCAN+rVV10 single point of a slab in our DFT code (63 atoms): 125 s on 16 vCPUs (Intel Xeon).", "r²SCAN+rVV10 relaxation of a slab in our DFT code, 5 runs (32 atoms): 397 to 1,418 s each on 16 vCPUs (AMD EPYC, Intel Xeon).", "r²SCAN+rVV10 single point of a slab in our DFT code, 3 runs (32 atoms): 353 to 558 s each on 16 vCPUs (Intel Xeon)."]}